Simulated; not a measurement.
{"formula": "Lu3Os4Si13", "space_group": "Pm-3n", "property": "electric field gradients and quadrupole couplings", "method": {"name": "r²SCAN", "program": "dft", "known_error": "These runs use's own PAW data, which differ from the ground state's."}, "notes": ["The gradients are for atoms at rest. Vzz is the tensor's principal value of largest size. A coupling is the size of eQVzz/h, for the isotope's tabulated quadrupole moment Q (Stone, IAEA, INDC(NDS)-0833, 2021). A site's number counts its element's sites in the structure's order.", "Spin–orbit coupling is left out, which can move the gradients at and beside Lu and Os. In our tests it moved some heavy elements' by next to nothing, and Bi's in Bi₂Se₃ by over half.", "We haven't compared a gradient at Os with measurement, so the known error doesn't cover it."], "structure": {"cell": {"a": 8.719}, "sites": [["Lu", "6c", 0.25, 0, 0.5], ["Os", "8e", 0.25, 0.25, 0.25], ["Si", "2a", 0, 0, 0], ["Si", "24k", 0, 0.1379, 0.2806]], "relaxed_in": "r²SCAN", "starting_structure": "a calculated one from the Materials Project"}, "values": {"sites": {"Lu": {"Vzz_1e21_V_per_m2": 27.7, "asymmetry": 0.0, "isotope": "175Lu", "quadrupole_coupling_size_MHz": 2338, "highest_NQR_line_MHz": 501}, "Os": {"Vzz_1e21_V_per_m2": -3.06, "asymmetry": 0.0, "Vzz_axis": "along ⟨111⟩", "isotope": "189Os", "quadrupole_coupling_size_MHz": 63.6, "highest_NQR_line_MHz": 31.8}, "Si1": {"Vzz_1e21_V_per_m2": 0.0}, "Si2": {"Vzz_1e21_V_per_m2": 7.63, "asymmetry": 0.64}}}, "ground_state": {"method": "r²SCAN", "program": "dft", "energy_above_hull_meV_per_atom": 113, "magnetic_order": "none"}, "notes_on_the_results": {"notes": ["Among the atoms of Os, Vzz lies along 4 different directions.", "By Löwdin's projections in the DFT code, Os's d orbitals hold 7.30 electrons, and dxy + dx²−y² − (dxz + dyz)/2 − dz² is +0.10, with z along the axis of Vzz. These counts move charge from anions to cations, so they compare only between sites with like neighbours, and to about 0.03 electron. A positive imbalance makes Vzz more positive, but uneven p orbitals, which aren't counted, often outweigh it.", "At Lu and Si2, a coarser mesh of k-points may change the gradient by up to a quarter, or by 0.04 × 10²¹ V/m² where it is small."]}, "run_times": {"this_property": ["r²SCAN single point with electric field gradients (40 atoms, 256 k-points): 2.1 min on 4 vCPUs (Intel Xeon).", "r²SCAN single point with electric field gradients on a coarser k-mesh as a check (40 atoms, 5×5×5 k-mesh): 48 s on 4 vCPUs (Intel Xeon).", "r²SCAN single point (40 atoms, 128 k-points): 83 s on 16 vCPUs (Intel Xeon).", "Together these used 34 vCPU-minutes."]}}